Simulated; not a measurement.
{"material": "amorphous SiO₂/largely crystalline HfO₂ with an oxide layer of 50% Ba and 50% Te", "family": "dipole layers between amorphous silica and largely crystalline hafnia", "design": {"dopant": "Te", "codopant": "Ba", "share": 50}, "added_cations_1e14_per_cm2": {"Ba": 3.63, "Te": 3.63}, "method": "Learned potentials made this structure. NEP89 quenched the two films, and PET-MAD relaxed them, and then, with every mass set to 25 u, melted the middle of the stack at 5000 K, held it at 3200 K for 4.5 ps, cooled it to 1400 K in 9 ps and then to 100 K, and relaxed it. r²SCAN at 500 eV (PAW, Γ point, dipole correction) then relaxed it for up to 12 steps, towards 0.12 eV/Å. Atoms tagged 0 stayed where the potentials put them, and those tagged 2 moved as one body. The undoped stacks' and crystalline oxides' values were calculated beforehand in the DFT code, with the same PAW files. A threshold shift is the vacuum step of a blank, which is the same stack with a layer of HfO₂, less this stack's.", "check_against_measurements": "This method missed its check: for six elements, differences between mean shifts were 0.32 V off, where 0.25 was allowed and predicting no change gives 0.44. That supports a large change's direction, and not its size. The other quantities are unchecked. No measured shift was compared for Ba. No measured shift was compared for Te.", "limits": "There is no silicon channel, gate metal or fixed charge, and the layer was put at the interface by hand. The potentials have no explicit long-range electrostatics. PET-MAD's energies favour large dipoles more than r²SCAN's do, so it probably exaggerates differences between layers. The slab's free faces can set its gap. The melt's height is fixed by an assumed volume for each oxide, which the added thickness mostly repeats.", "note": "This is one small glass. Its step scatters from glass to glass by 0.6 to 1.2 V, depending on the layer, so only the mean of many is a prediction. A state's shares are as the DFT code divides it among the atoms, and another division would give other shares.", "zero_of_the_shifts": "The blank only adds HfO₂ to HfO₂, which should shift nothing, yet its vacuum step lies 0.26 ± 0.05 V from that of the stack with no layer, for an unknown cause. So the zero of these shifts is unsure by about that much, and those from the blank were mostly more negative than the measured ones.", "threshold_shift_of_all_cells_V": {"mean": -1.042, "standard_error": 0.08, "cells": 127, "mean_from_the_stack_with_no_layer": -0.766}, "r2SCAN": {"vacuum_step_hafnia_less_silica_eV": -0.138, "slab_gap_eV": 3.325, "highest_filled_state_shares": {"Si": 0.0, "O": 0.73, "Hf": 0.04, "Ba": 0.0, "Te": 0.22}, "lowest_empty_state_shares": {"Si": 0.04, "O": 0.48, "Hf": 0.0, "Ba": 0.01, "Te": 0.47}, "threshold_shift_V": -1.556, "largest_force_left_eV_per_angstrom": 0.24, "dopants": {"Ba": {"effective_coordination_number": 4.99, "oxygen_bond_angstrom": 2.667, "share_of_its_oxygens_on_Si": 0.56, "share_of_its_oxygens_on_Hf": 0.67}, "Te": {"effective_coordination_number": 3.64, "oxygen_bond_angstrom": 1.953, "share_of_its_oxygens_on_Si": 0.29, "share_of_its_oxygens_on_Hf": 0.64}}, "Si_O_Si_bridges": 39, "oxygens_on_one_Si": 18, "O_O_bonds": 0}, "structure_from_the_learned_potentials": {"cell_angstrom": [10.5, 10.5, 30.0], "elements": "Si O O O O O Si O O O O O Si Si O Si O O O Si O O O Si O Si Si Si O O Si Si O Si Si Si O O O Si Si O Si O O Si O O O O O Si O Si O O O O Si O Si O Si O O O O O O O O O O O O O O O Hf Hf O O O O O Hf Hf Hf Hf O O O O O O O Hf O Hf Hf O Hf O Hf Hf O O O O O Hf O O O O O O Hf O O O Hf O O Hf Hf O Hf O O Hf O Hf Hf O Hf O O O O O O Hf Hf Ba O Te O O Ba O Te O O O O Ba O Ba O O Te O Te", "tags": "11011111001111111000010010000111011000100000100000101010101000101110011111122212122121211121221121222221222111211212211212111112221221221112221111111111111111111111", "positions_angstrom": [[10.277, 1.167, 11.903], [5.481, 7.018, 14.996], [5.498, 1.942, 7.902], [5.186, 7.818, 11.961], [9.478, 2.43, 12.683], [3.68, 8.321, 9.83], [2.681, 7.112, 9.45], [3.384, 0.199, 12.275], [8.62, 5.064, 6.803], [3.021, 6.167, 8.109], [2.732, 6.207, 10.825], [9.003, 4.854, 11.595], [5.109, 8.629, 10.613], [9.885, 4.079, 12.755], [3.156, 2.36, 13.806], [10.19, 9.816, 17.175], [9.589, 7.433, 11.005], [2.45, 4.68, 5.9], [6.457, 4.384, 8.131], [3.416, 8.642, 6.364], [3.221, 0.674, 7.542], [8.401, 5.87, 9.276], [1.993, 8.897, 7.159], [6.089, 3.212, 7.08], [1.152, 4.736, 17.557], [8.752, 9.887, 7.425], [2.376, 6.126, 6.594], [6.188, 8.374, 7.914], [5.011, 3.895, 6.077], [3.754, 1.639, 10.02], [4.411, 3.188, 13.157], [4.472, 0.93, 11.315], [9.232, 0.253, 6.125], [9.547, 5.89, 10.415], [6.646, 6.901, 16.103], [0.744, 7.982, 7.686], [3.233, 3.182, 7.895], [9.786, 8.64, 7.597], [1.182, 7.7, 9.222], [7.53, 5.58, 7.918], [8.826, 3.444, 6.704], [0.48, 1.343, 7.742], [0.002, 1.269, 6.183], [3.533, 9.895, 5.333], [3.735, 4.374, 12.256], [3.462, 3.5, 6.296], [7.404, 2.807, 6.232], [4.726, 8.61, 7.297], [8.807, 0.345, 8.744], [3.287, 2.171, 5.389], [9.16, 9.805, 18.534], [3.953, 1.818, 8.444], [1.085, 1.045, 12.852], [2.821, 0.724, 5.936], [5.185, 2.125, 12.146], [9.991, 2.781, 5.776], [9.69, 4.922, 14.081], [9.069, 2.975, 8.246], [9.773, 8.488, 12.269], [6.768, 6.92, 7.496], [9.789, 1.638, 8.803], [0.836, 6.633, 6.756], [2.561, 0.88, 13.518], [7.237, 9.408, 7.251], [5.382, 10.243, 10.778], [10.391, 1.7, 10.348], [5.45, 3.73, 14.269], [3.229, 7.18, 5.682], [1.272, 0.677, 5.422], [9.644, 10.143, 11.921], [1.022, 4.156, 12.432], [6.255, 8.307, 9.516], [6.878, 8.27, 16.939], [8.513, 5.317, 20.991], [8.54, 3.774, 18.903], [9.785, 5.285, 24.618], [1.728, 5.291, 24.657], [7.296, 3.543, 22.849], [4.564, 3.466, 20.441], [0.58, 0.035, 24.238], [1.208, 9.603, 17.697], [9.822, 3.535, 22.66], [1.729, 8.784, 24.657], [0.519, 4.968, 20.45], [4.529, 5.297, 24.599], [9.789, 0.098, 20.502], [3.16, 8.79, 23.122], [2.113, 5.444, 19.332], [5.374, 3.739, 16.375], [3.466, 8.754, 21.014], [4.531, 1.796, 24.6], [8.562, 1.738, 21.086], [9.822, 7.037, 22.661], [4.571, 7.042, 22.64], [3.564, 4.763, 16.121], [3.228, 3.769, 19.013], [8.413, 5.293, 23.145], [8.061, 6.533, 15.356], [8.412, 1.793, 23.145], [0.58, 7.038, 24.239], [7.298, 7.045, 22.849], [5.821, 0.045, 24.232], [4.53, 8.794, 24.596], [2.192, 8.81, 19.296], [0.581, 3.536, 24.24], [2.042, 0.037, 22.839], [4.57, 3.54, 22.644], [5.861, 3.504, 18.503], [0.237, 1.833, 19.862], [3.343, 5.379, 21.019], [5.822, 3.544, 24.232], [8.602, 8.129, 13.339], [5.824, 5.132, 20.593], [6.97, 5.294, 24.662], [6.212, 0.101, 18.173], [2.044, 3.54, 22.842], [9.785, 8.793, 24.617], [7.29, 8.655, 18.883], [3.382, 7.066, 19.004], [1.732, 1.786, 24.657], [3.482, 1.782, 21.044], [5.822, 7.044, 24.229], [6.08, 7.028, 19.027], [0.877, 7.196, 19.343], [4.763, 7.073, 20.52], [9.844, 7.16, 14.784], [2.758, 10.455, 14.825], [3.161, 1.789, 23.125], [6.972, 1.796, 24.667], [7.294, 0.046, 22.85], [7.193, 5.3, 19.128], [6.97, 8.796, 24.663], [3.16, 5.292, 23.125], [4.679, 0.1, 20.477], [2.041, 7.04, 22.838], [8.412, 8.795, 23.143], [8.724, 8.739, 20.906], [6.42, 5.456, 16.963], [9.835, 8.643, 16.076], [4.569, 0.043, 22.644], [9.79, 1.786, 24.613], [9.82, 0.033, 22.658], [9.788, 6.906, 20.498], [9.684, 3.414, 20.5], [1.825, 1.764, 17.973], [0.933, 9.614, 20.554], [4.501, 0.105, 16.202], [5.635, 0.183, 14.774], [0.561, 8.074, 13.164], [3.293, 7.796, 13.761], [0.458, 5.198, 9.98], [2.121, 4.395, 10.894], [10.026, 0.759, 16.496], [5.879, 1.771, 20.205], [4.17, 1.948, 16.524], [8.546, 6.914, 18.921], [6.78, 6.103, 12.969], [1.326, 6.43, 15.281], [8.148, 0.644, 14.851], [3.492, 10.369, 18.911], [5.967, 9.001, 20.442], [7.07, 1.867, 18.508], [6.874, 2.314, 16.539], [1.711, 4.645, 15.781]]}, "structure_after_r2SCAN": {"cell_angstrom": [10.5, 10.5, 30.0], "elements": "Si O O O O O Si O O O O O Si Si O Si O O O Si O O O Si O Si Si Si O O Si Si O Si Si Si O O O Si Si O Si O O Si O O O O O Si O Si O O O O Si O Si O Si O O O O O O O O O O O O O O O Hf Hf O O O O O Hf Hf Hf Hf O O O O O O O Hf O Hf Hf O Hf O Hf Hf O O O O O Hf O O O O O O Hf O O O Hf O O Hf Hf O Hf O O Hf O Hf Hf O Hf O O O O O O Hf Hf Ba O Te O O Ba O Te O O O O Ba O Ba O O Te O Te", "tags": "11011111001111111000010010000111011000100000100000101010101000101110011111122212122121211121221121222221222111211212211212111112221221221112221111111111111111111111", "positions_angstrom": [[9.936, 1.131, 11.878], [4.875, 6.671, 14.852], [5.498, 1.942, 7.902], [4.984, 7.719, 11.946], [9.108, 2.431, 12.553], [3.594, 8.262, 9.812], [2.621, 7.035, 9.473], [2.991, 0.162, 12.148], [8.62, 5.064, 6.803], [3.021, 6.167, 8.109], [2.616, 6.076, 10.807], [8.764, 4.912, 11.55], [4.997, 8.571, 10.632], [9.552, 4.054, 12.704], [2.771, 2.176, 13.836], [9.232, 9.694, 17.135], [9.491, 7.486, 10.947], [2.45, 4.68, 5.9], [6.457, 4.384, 8.131], [3.416, 8.642, 6.364], [3.221, 0.674, 7.542], [8.339, 5.92, 9.255], [1.993, 8.897, 7.159], [6.089, 3.212, 7.08], [0.347, 4.35, 17.348], [8.752, 9.887, 7.425], [2.376, 6.126, 6.594], [6.188, 8.374, 7.914], [5.011, 3.895, 6.077], [3.714, 1.629, 10.003], [4.014, 3.014, 13.23], [4.22, 0.84, 11.35], [9.232, 0.253, 6.125], [9.415, 5.939, 10.436], [5.987, 6.625, 16.016], [0.744, 7.982, 7.686], [3.233, 3.182, 7.895], [9.786, 8.64, 7.597], [1.142, 7.655, 9.213], [7.53, 5.58, 7.918], [8.826, 3.444, 6.704], [0.48, 1.343, 7.742], [0.002, 1.269, 6.183], [3.533, 9.895, 5.333], [3.394, 4.212, 12.296], [3.462, 3.5, 6.296], [7.404, 2.807, 6.232], [4.726, 8.61, 7.297], [8.807, 0.345, 8.744], [3.287, 2.171, 5.389], [8.193, 9.622, 18.464], [3.953, 1.818, 8.444], [0.71, 1.05, 12.82], [2.821, 0.724, 5.936], [4.899, 1.99, 12.273], [9.991, 2.781, 5.776], [9.22, 4.798, 14.062], [9.069, 2.975, 8.246], [9.398, 8.462, 12.279], [6.768, 6.92, 7.496], [9.789, 1.638, 8.803], [0.836, 6.633, 6.756], [2.156, 0.71, 13.471], [7.237, 9.408, 7.251], [5.201, 10.18, 10.889], [10.271, 1.688, 10.36], [5.009, 3.56, 14.362], [3.229, 7.18, 5.682], [1.272, 0.677, 5.422], [9.252, 10.129, 11.915], [0.703, 4.186, 12.451], [6.172, 8.34, 9.521], [6.027, 7.979, 16.892], [7.667, 5.101, 20.86], [7.661, 3.419, 18.859], [8.792, 5.021, 24.492], [0.735, 5.027, 24.532], [6.304, 3.279, 22.724], [3.687, 3.182, 20.326], [-0.413, -0.228, 24.112], [0.209, 9.473, 17.759], [8.83, 3.271, 22.535], [0.737, 8.52, 24.532], [-0.343, 4.684, 20.295], [3.537, 5.033, 24.473], [8.895, -0.212, 20.421], [2.168, 8.526, 22.997], [1.227, 5.137, 19.14], [4.62, 3.554, 16.413], [2.471, 8.477, 20.894], [3.539, 1.532, 24.475], [7.66, 1.456, 20.945], [8.829, 6.773, 22.536], [3.578, 6.778, 22.515], [2.843, 4.552, 16.042], [2.421, 3.503, 18.847], [7.42, 5.029, 23.02], [7.443, 6.365, 15.288], [7.42, 1.529, 23.019], [-0.412, 6.774, 24.114], [6.306, 6.781, 22.724], [4.828, -0.219, 24.107], [3.537, 8.53, 24.471], [1.217, 8.458, 19.196], [-0.411, 3.272, 24.114], [1.049, -0.227, 22.714], [3.577, 3.276, 22.519], [5.099, 3.331, 18.51], [-0.571, 1.46, 19.827], [2.389, 5.133, 20.87], [4.83, 3.28, 24.107], [8.135, 7.927, 13.153], [4.905, 4.876, 20.572], [5.977, 5.031, 24.536], [5.46, -0.08, 17.812], [1.052, 3.276, 22.717], [8.793, 8.529, 24.491], [6.402, 8.398, 18.829], [2.481, 6.799, 18.857], [0.739, 1.522, 24.531], [2.499, 1.557, 20.914], [4.83, 6.78, 24.104], [5.219, 6.746, 19.029], [-0.032, 6.806, 18.976], [3.801, 6.774, 20.415], [9.234, 7.073, 14.759], [2.186, 10.19, 14.663], [2.169, 1.525, 23.0], [5.98, 1.532, 24.542], [6.302, -0.218, 22.725], [6.37, 5.077, 19.171], [5.977, 8.532, 24.537], [2.168, 5.028, 22.999], [3.651, -0.147, 20.405], [1.049, 6.776, 22.712], [7.42, 8.531, 23.018], [7.647, 8.495, 20.782], [5.75, 5.233, 16.924], [8.998, 8.534, 16.016], [3.576, -0.221, 22.518], [8.797, 1.523, 24.488], [8.828, -0.231, 22.532], [8.986, 6.77, 20.356], [8.89, 3.104, 20.427], [1.055, 1.492, 17.762], [-0.269, 8.775, 20.544], [4.093, -0.182, 16.394], [5.145, -0.027, 14.899], [0.091, 8.077, 13.293], [2.849, 7.812, 13.815], [0.304, 5.206, 10.011], [1.868, 4.308, 10.931], [9.114, 0.656, 16.495], [4.892, 1.454, 19.998], [3.604, 1.665, 16.611], [7.696, 6.695, 18.836], [6.307, 5.843, 12.913], [0.678, 6.313, 15.345], [7.443, 0.919, 14.658], [2.531, 10.042, 18.805], [4.983, 8.857, 20.21], [6.353, 1.742, 18.446], [6.273, 2.268, 16.558], [1.008, 4.481, 15.614]]}, "run_times": ["melt and quench of 2 cells with the learned potential PET-MAD, 64 runs (164 atoms): 2,436 to 5,922 s each on 4 vCPUs (AMD EPYC, Intel Xeon).", "r²SCAN relaxation, 127 runs (164 atoms): 134 to 1,048 s each on 16 vCPUs (AMD EPYC, Intel Xeon).", "HSE06 single point, 4 runs (164 atoms): 400 to 877 s each on 16 vCPUs (AMD EPYC, Intel Xeon)."]}